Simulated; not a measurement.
{"formula": "FeSb2F12", "space_group": "P-1", "property": "refractive index and optical absorption", "method": {"name": "r²SCAN+U+rVV10 by independent particles, moved to HSE06's gap, without excitons, local fields, phonons or spin–orbit coupling", "program": "dft", "known_error": "We have no test on magnets, and in our tests on 54 other crystals with direct gaps over 1.2 eV, it missed the refractive index measured below the gap by 3% on average."}, "notes": ["In a magnet one shift for all transitions is crude, and those within an ion's own shell, which colour many such crystals, are missing. Local fields would lower the index and the absorption most for light polarised perpendicular to its layers. In our tests on four layered semiconductors, that index less the one within the layers was 0.2 to 0.6 too high, so a large birefringence may be half the real one, and a small one many times too small or of the wrong sign. If p, d or f levels of Sb form a band edge, spin–orbit coupling mixes them, which can brighten a weak or forbidden transition, though not one that parity forbids, and can shrink the spread between polarisations.", "The onsets share the error of HSE06's gap. In our tests on 44 magnetic insulators of 3d metals, HSE06 missed the measured gap, mostly an edge of absorption, by 0.7 eV on average, and was usually too wide.", "The remaining notes are on the crystal's structure and ground state.", "In our tests on five chlorides and bromides, the gap in r²SCAN with a U was up to 1.5 eV too narrow. We have tested no fluoride, whose gap may be several eV too narrow.", "r²SCAN+U+rVV10 can choose the wrong magnetic order, or give one to a crystal that really has none."], "caution": "Some of these results are doubtful; see the notes after them.", "values": {"refractive_index_at_long_wavelengths": 1.51, "electronic_permittivity": 2.29, "refractive_index_at_589_nm": 1.53, "birefringence_at_long_wavelengths": 0.007, "birefringence_at_589_nm": 0.007, "abbe_number": 53, "onset_of_direct_absorption_at_1_per_μm_eV": 4.06, "onset_above_band_gap_eV": 1.15, "onset_of_direct_absorption_at_10_per_μm_eV": 6.22, "direct_absorption_at_589_nm_per_μm": 0, "efficiency_of_an_ideal_solar_cell_0.5_μm_thick_by_direct_absorption_percent": 0.4}, "structure": {"cell": {"a": 4.954, "b": 5.42, "c": 8.497, "alpha": 74.9, "beta": 90.57, "gamma": 63.67}, "sites": [["Fe", "1a", 0, 0, 0], ["Sb", "2i", 0.2622, 0.5118, 0.7313], ["F", "2i", 0.0329, 0.2579, 0.4511], ["F", "2i", 0.0056, 0.728, 0.8706], ["F", "2i", 0.0637, 0.2715, 0.7947], ["F", "2i", 0.4665, 0.7392, 0.0618], ["F", "2i", 0.464, 0.7404, 0.3708], ["F", "2i", 0.4546, 0.7427, 0.7151]], "relaxed_in": "r²SCAN+U+rVV10 (U = 2.5 eV on Fe)", "starting_structure": "a guess, made by putting other elements into another crystal's structure, and relaxing or resizing it with learned potentials"}, "ground_state": {"method": "r²SCAN+U+rVV10", "program": "dft", "energy_above_hull_meV_per_atom": 0, "magnetic_order": "antiferromagnetic"}, "notes_on_the_results": {"notes": ["Every transition is moved up by 0.66 eV, which makes the least direct gap 2.91 eV, as in HSE06. That is also its band gap.", "The transition across r²SCAN+U+rVV10's least direct gap is forbidden or nearly so: its Kane energy 2|p|²/m is under 0.01 eV. No transition at that point up to 3.0 eV higher has a mean Kane energy of 1 eV.", "Direct absorption that is under 1 per μm, but can still matter in a thick piece, begins at the least direct gap of 2.91 eV.", "Some polarisation reaches 1 per μm at 3.91 eV, but from 4.47 to 5.32 eV none does, and only at 5.84 eV do they all. The first polarisation lies at 31° from a and the last at 36° from c, 86° apart. In between, the strongest absorption falls back to 0.00 per μm, at 4.71 eV.", "Up to 10 eV, the mean ε₂, smoothed, has peaks of 0.63 at 6.4 eV, 1.1 at 7.7 eV and 1.0 at 8.6 eV.", "Sunlight (AM1.5G) offers 2.4 mA/cm² above the band gap of 2.91 eV, of which a film 500 nm thick on a mirror, with no reflection at its front, absorbs 0.2. With only the radiative loss of a perfect absorber with that gap, a film's efficiency would be 0.4%.", "A weaker band lies below the main absorption, and the onset at 1 per μm may be either's."]}, "run_times": {"this_property": ["HSE06 single point with band energies (30 atoms, 24 k-points, bands at 4 k-points, spin-polarised): 2.5 min on 16 vCPUs (AMD EPYC).", "r²SCAN+U+rVV10 single point with independent-particle optics, 2 runs (30 atoms, 128 k-points, spin-polarised): 3.5 min (1 k-point for the optics, 52 empty bands) and 52 min (96 empty bands) on 16 vCPUs (AMD EPYC).", "Together these used 16 vCPU-hours."]}}